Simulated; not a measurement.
{"stack_from_the_bottom_up": "MoSi2(110) | about 3 C atoms per nm² | MoSi2(110)", "subject": "The electrical resistance and the adhesion of a join that holds foreign atoms, such as an etch, a precursor or the air leaves, as at the floor of a via in a chip's wiring.", "series": ["Conductors on both sides of about 3 C atoms per nm² (what changes is the conductor)", "C between two crystals of MoSi2(110) (what changes is its amount)", "About 3 foreign atoms per nm² between two crystals of MoSi2(110) (what changes is their element)"], "method": {"structure": "Plane-wave PAW r²SCAN in our DFT code, at 0 K, with a smooth cutoff centred on 450 eV and no spin–orbit coupling. The slab has 122 atoms and 71 Å², with vacuum beyond it and a dipole correction. Its crystals share one plane lattice, at which each bulk was relaxed along the normal. Each lead's outer planes keep that bulk's spacing, and the upper ones move as one block. The rest was relaxed with 12 k-points in the plane and 0.2 eV of Gaussian smearing, without spin.", "search": "The learned potentials PET-MAD-XS and PET-MAD proposed forms, in 720 relaxations and short anneals. Those varied each crystal's translation and twin, the foreign atoms' places, those of a compound's unlike atoms, and the number of each lead's atoms at its face (by whole formula units), which come from or go to its bulk. 4 of 4 independent searches ended within 0.01 J/m² of PET-MAD's lowest. r²SCAN relaxed 12 forms, and the lowest that kept both leads' crystals whole is given, whose start PET-MAD had put 0.20 J/m² over its own. The faces, their orientation and the repeat were chosen, and the foreign atoms were kept at the join and from forming a gas's molecules, so their loss wasn't tried.", "resistance": "Landauer transmission at zero bias between two semi-infinite perfect crystals, from plane-wave PAW DFT in our DFT code, in r²SCAN, PBEsol and LAK (the meta-GGA of Lebeda, Aschebrock and Kümmel), all on one structure. The junction's potential comes from a slab of 242 atoms, with about 15 Å or more of each crystal, k-points that span 38 Å or more, a Gaussian smearing of 0.1 eV and no search for lower electronic states. Each crystal's potential comes from a bulk run of its own. The plane waves fade out smoothly around 450 eV in r²SCAN, 390 eV in PBEsol and 570 eV in LAK. The conductance per area, G, is averaged over the electrons' energies at 300 K, with the atoms at rest, and is summed over 769 inequivalent k-points in r²SCAN, which the program refined. With G₁ and G₂ the perfect crystals' ballistic conductances, the specific resistance is 1/G − (1/G₁ + 1/G₂)/2, a formula that takes the arriving electrons' directions to be randomised. 1 fΩ m² is 10⁻¹⁵ Ω m².", "adhesion": "The work of separation is the least that was found for a cut at the join, with the foreign atoms free to take any place on either face, so a fast crack may need more. The leads' atoms only relax after each such move, though that can rebuild a face. None comes from or goes to the bulk on parting, so the faces keep any vacancies of the join. The potentials relaxed 695 partings, and r²SCAN their best 6. Those came from two independent searches, whose works agreed within 0.01 J/m². They tried other places for the foreign atoms only in cuts that ran among them or within about a plane of the nearest, though then from any depth, and only relaxed the other cuts. Each half keeps the stack's plane lattice, and was shaken and relaxed by r²SCAN, with no other search for reconstructions. The energies are single points with 28 k-points and 0.15 eV of smearing, extrapolated to none, each with a search for lower electronic states, which tries other magnetic orders in r²SCAN only. PBEsol and RPBE use r²SCAN's structures, scaled evenly to their own mean volume of the two leads."}, "checks_and_errors": {"resistance": "This method missed its lab check. On sharp joins of 27 pairs of elemental metals, the main method differed from the resistances measured in cold, mostly sputtered multilayers by a factor of 1.8 on average, with 16 too high, and several off by over threefold. A magnet counted by a quarter of the sum of its two spins' resistances. Without the 4 pairs that mix most in those samples the mean factor was 1.6. Where two pairs' measurements differ by over 75%, it ordered them rightly 83% of the time. Through a layer of h-BN it was many orders of magnitude under the one measurement, whose transferred sheet may not have been in clean contact. We found no usable measurement for a conducting liner, a residue or a compound's join. As a second code, SIESTA with TBtrans repeated 88 of our smaller junctions in PBEsol, on the same structures and by the same formula. Of those, 53 had a liner or residue, and 81 were drawn at random. It gave no result on 2 more. It hadn't finished 2 more. Our DFT code's whole resistance differed from SIESTA's by a median 1.9%, and by at most 17%.", "adhesion": "Works of adhesion missed our lab check, on 12 similar pairs, nearly all with Cu. Clean cells at 0 K differed from the measurements, most of which were made hot, by 99% of their size on average (10 too high).", "our_tests_of_these_stacks": "In 12 stacks, longer leads with refined k-points moved the resistance by under 4%, but by 9% through graphene. In eight, denser k-points moved the work by under 1%. The structure is far less sure. Nearly tied forms have differed twofold in resistance. In ten such joins a repeat of 1.6 to 2 times the area, with nearly the same amount, changed the resistance by a median 11% and by up to 33%. It changed the work by a median 11% and by up to 43%, except that the weakest join's doubled. Those changes include any misses of the searches. In 12 drawn at random, a search of twice the effort from another seed ended over 0.01 J/m² lower twice and higher twice, by up to 0.09 J/m² (about 4% of a typical work). ", "limits": "A join with foreign atoms is in the lowest form that was found with the conductors' faces free to rearrange, and not as a process would leave it. Leads of one conductor are aligned or twinned, so their clean join has no ordinary grain boundary and little or no resistance, whereas two conductors' has its own. The repeat is too small for wide islands. Semilocal functionals can make an oxide or a halide conduct too well."}, "layers_in_r²SCAN": {"lower MoSi2": {"crystal": "C11b", "surface_cells": 4, "principal_strains_in_the_plane_percent": [0.0, 0.0], "strain_along_the_normal_percent": 0.0}, "C": {"atoms": {"C": 2}, "atoms_per_nm2": 2.8, "range_of_their_heights_A": 0.0}, "upper MoSi2": {"crystal": "C11b", "surface_cells": 4, "principal_strains_in_the_plane_percent": [0.0, 0.0], "strain_along_the_normal_percent": 0.0, "least_angle_between_its_closest_rows_and_those_of_the_crystal_below_deg": 0}, "the_conductor's_atoms_at_the_join_beyond_two_perfect_faces": 0}, "resistance": {"by_method": {"r²SCAN": {"specific_resistance_fOhm_m2": 3.89, "conductance_per_fOhm_m2": 0.07854, "perfect_crystal's_ballistic_conductance_per_fOhm_m2": 0.113, "percent_of_channels_reflected": 30.5, "program's_estimate_of_the_k_sum's_error_in_the_conductance_percent": 0.9}, "PBEsol": {"specific_resistance_fOhm_m2": 3.41, "conductance_per_fOhm_m2": 0.08579, "perfect_crystal's_ballistic_conductance_per_fOhm_m2": 0.121, "percent_of_channels_reflected": 29.2, "program's_estimate_of_the_k_sum's_error_in_the_conductance_percent": 0.9}, "LAK": {"specific_resistance_fOhm_m2": 4.84, "conductance_per_fOhm_m2": 0.06926, "perfect_crystal's_ballistic_conductance_per_fOhm_m2": 0.104, "percent_of_channels_reflected": 33.5, "program's_estimate_of_the_k_sum's_error_in_the_conductance_percent": 1.0}}, "range_across_methods_as_percent_of_their_mean": 35.4, "what_it_adds_to_a_via_of_10_by_10_nm_in_r²SCAN_ohm": 38.9}, "adhesion": {"the weakest cut": {"work_of_separation_J_m2": {"r²SCAN": 3.21, "PBEsol": 3.67, "RPBE": 2.82}, "C_atoms_on_each_half": {"lower": 1, "upper": 1}, "outer_layers_of_each_relaxed_half_ending_at_its_face": {"lower": "8 Si + 4 Mo / 8 Si + 4 Mo / 1 C", "upper": "8 Si + 4 Mo / 8 Si + 4 Mo / 1 C"}, "work_functions_of_the_parted_faces_in_r²SCAN_eV": {"lower half": 4.58, "upper half": 4.58}}}, "the_last_work_in_two_codes_by_r²SCAN_on_the_relaxation's_k_points_J_m2": {"VASP": 3.22, "our DFT code": 3.21}, "other_low_forms": [{"r²SCAN_energy_over_the_given_form_J_m2": 0.137, "the_conductor's_atoms_at_the_join_beyond_two_perfect_faces": -3, "r²SCAN_specific_resistance_fOhm_m2": 21.3, "doubts": ["Some of these results are doubtful; see the notes after them."], "notes_on_the_results": {"doubts": ["In r²SCAN: a crystal has few channels. "]}}], "with_copper_for_comparison": {"Cu(111) | about 3 C atoms per nm² | Cu(111)": {"specific_resistance_fOhm_m2": {"r²SCAN": 0.305, "PBEsol": 0.303, "LAK": 0.311}, "work_of_separation_J_m2": {"r²SCAN": 2.79, "PBEsol": 2.99, "RPBE": 1.94}}}, "bonds_and_charges_in_r²SCAN": {"C": {"its_atoms": {"C": {"atoms": 2, "mean_bader_charge_e": -1.84}}, "their_neighbours": {"C-C": {"shortest_A": 1.47, "within_1.82_A": {"for_each_atom": 1.0, "mean_A": 1.47}}, "C-Si": {"shortest_A": 1.87, "within_2.24_A": {"for_each_atom": 2.0, "mean_A": 1.87}}, "C-Mo": {"shortest_A": 2.07, "within_2.65_A": {"for_each_atom": 2.0, "mean_A": 2.07}}}, "the_leads'_atoms_that_it_touches_beyond_that_range": {"Si": {"atoms": 4, "mean_bader_charge_e": 0.63}, "Mo": {"atoms": 2, "mean_bader_charge_e": 0.47}}}, "the leads' deeper relaxed planes": {"lower MoSi2": {"Si": {"atoms": 16, "mean_bader_charge_e": -0.08}, "Mo": {"atoms": 8, "mean_bader_charge_e": 0.16}}, "upper MoSi2": {"Mo": {"atoms": 8, "mean_bader_charge_e": 0.16}, "Si": {"atoms": 16, "mean_bader_charge_e": -0.08}}}, "net_bader_charge_e_per_nm2": {"C": -5.2}}, "notes": ["From the bottom up, the repeat's layers of atoms around the C are 8 Si + 4 Mo / 8 Si + 4 Mo / 2 C / 8 Si + 4 Mo / 8 Si + 4 Mo, with 2.3, 1.2, 1.2 and 2.3 Å between their mean heights. Those foreign atoms have 1 bond to each other. The plane there that the fewest bonds between the leads' atoms cross has 75% as many as in the lower crystal, counting a bond as fading from 2.68 to 3.0 Å.", "In r²SCAN, PBEsol and LAK: a crystal has few channels. "], "structure": {"about": "The relaxed slab. Its first 24 atoms and its next 24 are perfect crystal, which the lower and the upper lead continue.", "cell_A": [[9.0347, 0.0, 0.0], [4.4961, 7.8366, 0.0], [0.0, 0.0, 34.0]], "atoms_A": [["Si", 2.268, 1.314, 8.764], ["Si", 9.034, 5.232, 8.764], ["Si", 6.786, 1.314, 8.764], ["Si", 4.516, 5.232, 8.764], ["Si", 9.014, 2.604, 8.764], ["Si", 6.745, 6.523, 8.764], ["Si", 4.497, 2.604, 8.764], ["Si", 11.262, 6.523, 8.764], ["Mo", 0.0, 0.0, 8.764], ["Mo", 6.765, 3.918, 8.764], ["Mo", 4.517, 0.0, 8.764], ["Mo", 2.248, 3.918, 8.764], ["Si", 10.168, 3.273, 6.5], ["Si", 7.899, 7.191, 6.5], ["Si", 5.651, 3.273, 6.5], ["Si", 12.417, 7.191, 6.5], ["Si", 7.88, 4.564, 6.5], ["Si", 1.114, 0.645, 6.5], ["Si", 3.362, 4.564, 6.5], ["Si", 5.632, 0.645, 6.5], ["Mo", 7.9, 1.959, 6.5], ["Mo", 5.631, 5.877, 6.5], ["Mo", 3.383, 1.959, 6.5], ["Mo", 10.148, 5.877, 6.5], ["Mo", 3.443, 1.855, 24.751], ["Mo", 10.209, 5.773, 24.751], ["Mo", 7.961, 1.855, 24.751], ["Mo", 5.691, 5.773, 24.751], ["Si", 7.96, 7.087, 24.751], ["Si", 10.229, 3.168, 24.751], ["Si", 12.477, 7.087, 24.751], ["Si", 5.712, 3.168, 24.751], ["Si", 1.175, 0.541, 24.751], ["Si", 7.94, 4.459, 24.751], ["Si", 5.692, 0.541, 24.751], ["Si", 3.423, 4.459, 24.751], ["Mo", 2.309, 3.814, 27.015], ["Mo", 9.074, 7.732, 27.015], ["Mo", 6.826, 3.814, 27.015], ["Mo", 4.557, 7.732, 27.015], ["Si", 2.329, 1.209, 27.015], ["Si", 9.095, 5.128, 27.015], ["Si", 6.846, 1.209, 27.015], ["Si", 4.577, 5.128, 27.015], ["Si", 9.075, 2.5, 27.015], ["Si", 6.806, 6.418, 27.015], ["Si", 4.558, 2.5, 27.015], ["Si", 11.323, 6.418, 27.015], ["Si", 10.147, 3.115, 15.479], ["Si", 7.881, 7.181, 15.602], ["Si", 5.676, 3.23, 15.627], ["Si", 12.457, 7.256, 15.523], ["Si", 7.804, 4.561, 15.524], ["Si", 1.14, 0.602, 15.627], ["Si", 3.509, 4.504, 15.479], ["Si", 5.65, 0.656, 15.602], ["Mo", 7.929, 1.958, 15.601], ["Mo", 5.618, 5.852, 15.6], ["Mo", 3.395, 1.939, 15.621], ["Mo", 10.064, 6.024, 15.379], ["Si", 9.016, 5.22, 13.256], ["Si", 2.274, 1.308, 13.309], ["Si", 4.517, 5.251, 13.271], ["Si", 6.787, 1.317, 13.299], ["Si", 6.742, 6.524, 13.299], ["Si", 8.999, 2.614, 13.271], ["Si", 11.283, 6.533, 13.256], ["Si", 4.499, 2.597, 13.31], ["Mo", 6.747, 3.91, 13.296], ["Mo", 0.017, 0.012, 13.295], ["Mo", 2.252, 3.913, 13.315], ["Mo", 4.507, 0.018, 13.296], ["Si", 7.901, 7.193, 11.03], ["Si", 10.168, 3.271, 11.017], ["Si", 12.419, 7.198, 11.017], ["Si", 5.646, 3.27, 11.023], ["Si", 1.12, 0.649, 11.023], ["Si", 7.873, 4.565, 11.017], ["Si", 5.629, 0.645, 11.03], ["Si", 3.365, 4.563, 11.017], ["Mo", 5.632, 5.879, 11.032], ["Mo", 7.898, 1.959, 11.032], ["Mo", 10.152, 5.871, 11.027], ["Mo", 3.379, 1.965, 11.038], ["Mo", 2.392, 3.668, 18.136], ["Mo", 9.061, 7.753, 17.894], ["Mo", 6.839, 3.84, 17.915], ["Mo", 4.527, 7.734, 17.915], ["Si", 2.31, 1.199, 17.913], ["Si", 8.947, 5.188, 18.036], ["Si", 6.821, 1.253, 17.888], ["Si", 4.652, 5.131, 17.991], ["Si", 9.034, 2.436, 17.992], ["Si", 6.78, 6.462, 17.888], ["Si", 4.575, 2.511, 17.913], ["Si", 11.343, 6.576, 18.036], ["Mo", 10.205, 5.779, 20.2], ["Mo", 3.453, 1.837, 20.219], ["Mo", 5.709, 5.782, 20.219], ["Mo", 7.943, 1.843, 20.22], ["Si", 10.208, 3.159, 20.259], ["Si", 7.957, 7.095, 20.205], ["Si", 5.714, 3.168, 20.216], ["Si", 12.492, 7.078, 20.244], ["Si", 7.939, 4.441, 20.244], ["Si", 1.173, 0.538, 20.216], ["Si", 3.441, 4.472, 20.259], ["Si", 5.686, 0.547, 20.206], ["Mo", 9.077, 7.726, 22.477], ["Mo", 2.304, 3.821, 22.488], ["Mo", 4.558, 7.733, 22.483], ["Mo", 6.824, 3.812, 22.483], ["Si", 9.092, 5.128, 22.498], ["Si", 2.331, 1.21, 22.485], ["Si", 4.583, 5.127, 22.498], ["Si", 6.841, 1.206, 22.492], ["Si", 6.811, 6.422, 22.492], ["Si", 9.072, 2.494, 22.498], ["Si", 11.324, 6.421, 22.498], ["Si", 4.556, 2.498, 22.485], ["C", 10.111, 4.479, 16.757], ["C", 11.38, 5.213, 16.758]]}, "run_times": ["r²SCAN relaxation of a bulk crystal, in our DFT code (3 atoms): 11 s on 16 vCPUs (AMD EPYC).", "r²SCAN relaxation of the bulk crystals on their common plane lattice, in our DFT code (3 atoms): 27 s on 16 vCPUs (AMD EPYC).", "search for the stack's forms with the learned potentials PET-MAD-XS and PET-MAD, 4 runs (122 atoms): 1,273 to 1,611 s each on 16 vCPUs (AMD EPYC).", "r²SCAN relaxation of the stack, in our DFT code, 12 runs (119 to 122 atoms): 186 to 782 s each on 16 vCPUs (AMD EPYC, Intel Xeon).", "r²SCAN single point of a strained bulk crystal, in our DFT code (3 atoms): 40 s on 16 vCPUs (AMD EPYC).", "r²SCAN single point, in our DFT code, 2 runs (119 to 122 atoms): 410 to 516 s each on 32 vCPUs (AMD EPYC).", "search for the weakest cut with the learned potentials PET-MAD-XS and PET-MAD, 2 runs (122 atoms): 193 to 248 s each on 16 vCPUs (AMD EPYC).", "r²SCAN relaxation of one of the parted halves, in our DFT code, 12 runs (49 to 73 atoms): 44 to 259 s each on 16 vCPUs (AMD EPYC, Intel Xeon).", "r²SCAN single point, in our DFT code, 2 runs (61 atoms): 504 to 828 s each on 16 vCPUs (Intel Xeon).", "PBEsol relaxation of a bulk crystal, in our DFT code (3 atoms): 13 s on 16 vCPUs (AMD EPYC).", "PBEsol single point, in our DFT code, 2 runs (61 atoms): 381 to 571 s each on 16 vCPUs (Intel Xeon).", "RPBE relaxation of a bulk crystal, in our DFT code (3 atoms): 14 s on 16 vCPUs (AMD EPYC).", "RPBE single point, in our DFT code, 2 runs (61 atoms): 192 to 348 s each on 16 vCPUs (AMD EPYC).", "PBEsol single point, in our DFT code (122 atoms): 419 s on 32 vCPUs (Intel Xeon).", "RPBE single point, in our DFT code (122 atoms): 417 s on 32 vCPUs (Intel Xeon).", "r²SCAN transmission in our DFT code, 2 runs (239 to 242 atoms): 847 to 1,596 s each on 32 vCPUs (AMD EPYC, Intel Xeon).", "r²SCAN transmission in our DFT code, 2 runs (239 to 242 atoms): 362 to 374 s each on one H100.", "PBEsol transmission in our DFT code (242 atoms): 743 s on 32 vCPUs (AMD EPYC).", "PBEsol transmission in our DFT code (242 atoms): 324 s on one H100.", "LAK transmission in our DFT code (242 atoms): 2,515 s on 32 vCPUs (AMD EPYC 9755).", "LAK transmission in our DFT code (242 atoms): 582 s on one H100."]}